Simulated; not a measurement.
{"material": "amorphous SiO₂/largely crystalline HfO₂ with an oxide layer of 75% Rb and 25% Ga", "family": "dipole layers between amorphous silica and largely crystalline hafnia", "design": {"dopant": "Ga", "codopant": "Rb", "share": 75}, "added_cations_1e14_per_cm2": {"Ga": 1.81, "Rb": 5.44}, "method": "Learned potentials made this structure. NEP89 quenched the two films, and PET-MAD relaxed them, and then, with every mass set to 25 u, melted the middle of the stack at 5000 K, held it at 3200 K for 4.5 ps, cooled it to 1400 K in 9 ps and then to 100 K, and relaxed it. r²SCAN at 500 eV (PAW, Γ point, dipole correction) then relaxed it for up to 12 steps, towards 0.12 eV/Å. Atoms tagged 0 stayed where the potentials put them, and those tagged 2 moved as one body. The undoped stacks' and crystalline oxides' values were calculated beforehand in the DFT code, with the same PAW files. A threshold shift is the vacuum step of a blank, which is the same stack with a layer of HfO₂, less this stack's.", "check_against_measurements": "This method missed its check: for six elements, differences between mean shifts were 0.32 V off, where 0.25 was allowed and predicting no change gives 0.44. That supports a large change's direction, and not its size. The other quantities are unchecked. No measured shift was compared for Ga. No measured shift was compared for Rb.", "limits": "There is no silicon channel, gate metal or fixed charge, and the layer was put at the interface by hand. The potentials have no explicit long-range electrostatics. PET-MAD's energies favour large dipoles more than r²SCAN's do, so it probably exaggerates differences between layers. The slab's free faces can set its gap. The melt's height is fixed by an assumed volume for each oxide, which the added thickness mostly repeats.", "note": "This is one small glass. Its step scatters from glass to glass by 0.6 to 1.2 V, depending on the layer, so only the mean of many is a prediction. A state's shares are as the DFT code divides it among the atoms, and another division would give other shares.", "zero_of_the_shifts": "The blank only adds HfO₂ to HfO₂, which should shift nothing, yet its vacuum step lies 0.26 ± 0.05 V from that of the stack with no layer, for an unknown cause. So the zero of these shifts is unsure by about that much, and those from the blank were mostly more negative than the measured ones.", "threshold_shift_of_all_cells_V": {"mean": -1.394, "standard_error": 0.114, "cells": 125, "mean_from_the_stack_with_no_layer": -1.127}, "r2SCAN": {"vacuum_step_hafnia_less_silica_eV": 0.66, "slab_gap_eV": 2.439, "highest_filled_state_shares": {"Si": 0.0, "O": 0.94, "Hf": 0.05, "Rb": 0.0, "Ga": 0.0}, "lowest_empty_state_shares": {"Si": 0.15, "O": 0.59, "Hf": 0.0, "Rb": 0.06, "Ga": 0.2}, "threshold_shift_V": -2.265, "largest_force_left_eV_per_angstrom": 0.125, "dopants": {"Ga": {"effective_coordination_number": 3.49, "oxygen_bond_angstrom": 1.818, "share_of_its_oxygens_on_Si": 0.57, "share_of_its_oxygens_on_Hf": 0.43}, "Rb": {"effective_coordination_number": 5.6, "oxygen_bond_angstrom": 2.858, "share_of_its_oxygens_on_Si": 0.52, "share_of_its_oxygens_on_Hf": 0.56}}, "Si_O_Si_bridges": 44, "oxygens_on_one_Si": 8, "O_O_bonds": 0}, "structure_from_the_learned_potentials": {"cell_angstrom": [10.5, 10.5, 29.0], "elements": "Si Si O O Si O O Si O Si Si Si O O O O Si Si O O O O Si O O O O O Si O Si O O O O O Si O Si O Si O O O O O O O O O Si O Si Si Si Si O Si O O O O O Si Si O O O O O O Si O Hf O Hf O O O O O O O O O Hf O Hf Hf O O O O O O Hf Hf O Hf Hf O O O O O O Hf Hf O Hf Hf Hf O O Hf O Hf O O Hf O Hf O O Hf Hf O Hf O O O O O O Hf O O O O Hf O Hf O O Rb Rb Ga O O O Ga O Rb Rb O Rb O Rb", "tags": "01100001000110100010110101011010010101101011100000010111000111101101010122212111112121121221121211112112222111212221222222221211222111221122111111111111111111", "positions_angstrom": [[4.136, 7.156, 6.239], [6.453, 9.234, 11.857], [6.9, 1.972, 10.234], [8.192, 3.64, 8.557], [0.783, 10.255, 5.891], [3.46, 0.611, 8.923], [5.888, 6.121, 8.457], [6.478, 4.344, 11.906], [10.328, 5.417, 7.836], [1.398, 2.364, 6.384], [1.23, 7.497, 5.81], [7.559, 6.83, 13.176], [7.696, 8.988, 10.782], [1.045, 3.868, 5.96], [1.349, 1.271, 10.156], [9.166, 0.664, 8.756], [3.33, 0.616, 7.315], [4.938, 7.411, 8.854], [2.47, 7.804, 12.095], [4.761, 0.127, 6.776], [4.243, 1.712, 11.022], [8.389, 6.744, 14.479], [5.347, 4.935, 7.435], [3.651, 9.223, 14.009], [4.253, 4.158, 8.344], [6.844, 8.328, 13.141], [7.31, 9.97, 6.992], [1.344, 6.805, 9.792], [8.926, 7.885, 10.761], [4.71, 5.647, 6.12], [8.156, 3.015, 10.033], [0.608, 2.029, 7.765], [0.932, 1.259, 5.255], [0.848, 5.85, 12.115], [3.703, 7.352, 7.798], [2.776, 10.239, 11.576], [5.804, 9.42, 7.06], [2.929, 4.347, 10.756], [1.75, 5.014, 15.32], [8.168, 1.87, 6.61], [0.017, 1.575, 9.222], [9.794, 10.191, 6.487], [6.329, 0.325, 12.162], [4.914, 8.789, 11.543], [5.512, 4.491, 10.653], [0.265, 6.257, 5.366], [1.03, 7.616, 7.439], [5.348, 8.243, 5.992], [2.071, 10.156, 6.909], [5.714, 8.797, 8.564], [7.937, 3.423, 6.984], [9.704, 2.534, 10.278], [8.584, 0.428, 7.234], [2.939, 0.858, 10.42], [4.17, 4.927, 9.885], [1.161, 7.228, 11.341], [6.418, 3.913, 6.807], [10.377, 4.962, 6.273], [2.784, 7.264, 5.382], [4.192, 6.596, 10.088], [10.393, 8.292, 11.45], [7.951, 4.103, 11.23], [3.044, 5.987, 15.567], [0.256, 6.779, 8.604], [3.517, 9.037, 12.417], [8.375, 6.721, 11.735], [2.973, 2.084, 6.686], [9.362, 7.405, 9.261], [0.846, 8.879, 5.04], [0.465, 5.837, 14.971], [8.918, 4.305, 6.029], [5.82, 1.703, 11.455], [3.596, 0.292, 23.896], [10.216, 7.289, 22.433], [6.082, 2.04, 22.133], [8.605, 5.594, 19.793], [6.08, 5.539, 22.14], [4.742, 7.299, 20.337], [1.493, 4.05, 16.603], [7.451, 0.296, 19.997], [7.072, 2.054, 18.197], [10.014, 0.301, 20.258], [0.831, 9.038, 22.14], [5.276, 7.445, 16.425], [0.829, 5.54, 22.146], [3.987, 9.132, 16.252], [1.878, 1.939, 18.262], [2.303, 2.04, 23.525], [5.913, 0.35, 18.546], [8.845, 3.788, 23.901], [8.806, 2.045, 21.937], [2.147, 3.991, 19.686], [7.022, 9.06, 18.26], [3.558, 2.047, 21.941], [7.429, 7.334, 20.025], [10.216, 3.789, 22.43], [3.248, 2.03, 19.772], [9.792, 5.158, 18.23], [0.578, 3.611, 18.431], [8.527, 2.038, 19.793], [6.081, 9.038, 22.137], [9.79, 9.361, 18.083], [10.01, 3.655, 20.299], [3.557, 9.037, 21.944], [3.594, 3.789, 23.899], [8.803, 5.538, 21.944], [2.302, 5.538, 23.529], [3.262, 8.95, 19.926], [5.279, 0.033, 16.481], [8.64, 9.023, 19.751], [2.302, 9.038, 23.528], [0.665, 0.278, 18.482], [8.845, 0.292, 23.891], [8.843, 7.289, 23.903], [7.551, 9.038, 23.526], [9.871, 7.302, 20.295], [10.219, 0.29, 22.424], [6.404, 3.788, 23.951], [3.553, 5.538, 21.943], [7.553, 2.04, 23.521], [3.593, 7.288, 23.898], [4.969, 0.29, 22.426], [6.406, 0.291, 23.951], [1.153, 3.788, 23.957], [3.276, 5.62, 19.925], [7.551, 5.538, 23.528], [9.863, 1.949, 18.184], [5.916, 3.765, 18.544], [1.156, 0.29, 23.951], [1.153, 7.291, 23.96], [6.403, 7.29, 23.953], [2.174, 9.699, 16.963], [4.679, 0.305, 20.251], [2.131, 0.088, 19.888], [4.965, 3.789, 22.425], [8.805, 9.035, 21.943], [4.666, 3.817, 20.261], [2.213, 7.285, 19.686], [0.831, 2.041, 22.137], [4.966, 7.287, 22.427], [4.585, 2.065, 18.351], [5.951, 7.346, 18.632], [7.461, 3.798, 19.981], [2.216, 4.029, 13.964], [8.269, 4.605, 16.092], [0.529, 8.387, 14.384], [2.255, 4.748, 12.349], [4.395, 5.688, 18.301], [7.004, 5.607, 18.295], [6.047, 2.902, 12.565], [4.632, 5.692, 16.396], [5.519, 4.127, 16.499], [9.717, 4.112, 13.27], [7.748, 9.266, 15.709], [6.502, 5.541, 12.979], [0.723, 7.215, 17.48], [4.436, 8.956, 18.335], [3.585, 2.166, 15.768]]}, "structure_after_r2SCAN": {"cell_angstrom": [10.5, 10.5, 29.0], "elements": "Si Si O O Si O O Si O Si Si Si O O O O Si Si O O O O Si O O O O O Si O Si O O O O O Si O Si O Si O O O O O O O O O Si O Si Si Si Si O Si O O O O O Si Si O O O O O O Si O Hf O Hf O O O O O O O O O Hf O Hf Hf O O O O O O Hf Hf O Hf Hf O O O O O O Hf Hf O Hf Hf Hf O O Hf O Hf O O Hf O Hf O O Hf Hf O Hf O O O O O O Hf O O O O Hf O Hf O O Rb Rb Ga O O O Ga O Rb Rb O Rb O Rb", "tags": "01100001000110100010110101011010010101101011100000010111000111101101010122212111112121121221121211112112222111212221222222221211222111221122111111111111111111", "positions_angstrom": [[4.136, 7.156, 6.239], [6.473, 9.207, 11.79], [6.911, 1.959, 10.221], [8.192, 3.64, 8.557], [0.783, 10.255, 5.891], [3.46, 0.611, 8.923], [5.888, 6.121, 8.457], [6.512, 4.319, 11.935], [10.328, 5.417, 7.836], [1.398, 2.364, 6.384], [1.23, 7.497, 5.81], [7.616, 6.819, 13.086], [7.77, 9.058, 10.757], [1.045, 3.868, 5.96], [1.34, 1.217, 10.162], [9.166, 0.664, 8.756], [3.33, 0.616, 7.315], [4.938, 7.411, 8.854], [2.504, 7.696, 11.921], [4.761, 0.127, 6.776], [4.25, 1.687, 11.02], [8.6, 6.854, 14.279], [5.347, 4.935, 7.435], [3.774, 8.897, 13.825], [4.253, 4.158, 8.344], [6.801, 8.267, 13.054], [7.31, 9.97, 6.992], [1.324, 6.663, 9.773], [8.931, 7.884, 10.708], [4.71, 5.647, 6.12], [8.161, 3.015, 10.036], [0.608, 2.029, 7.765], [0.932, 1.259, 5.255], [0.836, 5.753, 12.13], [3.703, 7.352, 7.798], [2.814, 10.169, 11.538], [5.804, 9.42, 7.06], [2.89, 4.291, 10.647], [1.717, 4.008, 14.922], [8.168, 1.87, 6.61], [0.026, 1.556, 9.217], [9.794, 10.191, 6.487], [6.319, 0.292, 12.134], [4.963, 8.761, 11.329], [5.519, 4.499, 10.693], [0.265, 6.257, 5.366], [1.03, 7.616, 7.439], [5.348, 8.243, 5.992], [2.071, 10.156, 6.909], [5.714, 8.797, 8.564], [7.937, 3.423, 6.984], [9.717, 2.525, 10.259], [8.584, 0.428, 7.234], [2.952, 0.828, 10.43], [4.168, 4.906, 9.897], [1.149, 7.101, 11.316], [6.418, 3.913, 6.807], [10.377, 4.962, 6.273], [2.784, 7.264, 5.382], [4.188, 6.572, 10.064], [10.398, 8.182, 11.432], [7.994, 4.044, 11.278], [3.038, 4.98, 15.046], [0.256, 6.779, 8.604], [3.568, 8.883, 12.249], [8.257, 6.698, 11.553], [2.973, 2.084, 6.686], [9.382, 7.475, 9.19], [0.846, 8.879, 5.04], [0.377, 4.787, 14.647], [8.918, 4.305, 6.029], [5.826, 1.683, 11.449], [3.787, -0.7, 23.458], [10.407, 6.297, 21.995], [6.273, 1.048, 21.695], [8.739, 4.597, 19.356], [6.271, 4.547, 21.702], [4.925, 6.321, 19.897], [1.605, 2.976, 16.143], [7.627, -0.696, 19.574], [7.258, 1.047, 17.735], [10.188, -0.696, 19.826], [1.022, 8.046, 21.702], [5.286, 6.522, 15.894], [1.02, 4.548, 21.708], [4.19, 8.279, 15.908], [2.045, 0.961, 17.858], [2.494, 1.048, 23.087], [6.08, -0.643, 18.181], [9.036, 2.796, 23.463], [8.997, 1.053, 21.499], [2.306, 3.053, 19.195], [7.223, 8.075, 17.804], [3.75, 1.055, 21.503], [7.582, 6.355, 19.593], [10.407, 2.797, 21.992], [3.422, 1.085, 19.352], [9.869, 4.115, 17.75], [0.697, 2.596, 18.001], [8.708, 1.035, 19.359], [6.272, 8.046, 21.7], [9.992, 8.37, 17.648], [10.185, 2.635, 19.843], [3.748, 8.045, 21.506], [3.785, 2.797, 23.461], [8.994, 4.546, 21.506], [2.493, 4.546, 23.092], [3.435, 7.986, 19.523], [5.498, -0.852, 16.122], [8.829, 8.023, 19.313], [2.493, 8.046, 23.09], [0.885, -0.72, 18.084], [9.036, -0.7, 23.453], [9.034, 6.297, 23.465], [7.742, 8.046, 23.088], [10.034, 6.29, 19.813], [10.41, -0.702, 21.986], [6.595, 2.796, 23.513], [3.744, 4.546, 21.505], [7.744, 1.048, 23.083], [3.784, 6.296, 23.46], [5.16, -0.702, 21.988], [6.597, -0.701, 23.513], [1.344, 2.796, 23.519], [3.452, 4.652, 19.499], [7.742, 4.546, 23.09], [10.024, 0.913, 17.719], [6.108, 2.752, 18.069], [1.347, -0.702, 23.513], [1.344, 6.299, 23.522], [6.594, 6.298, 23.515], [2.333, 8.737, 16.669], [4.851, -0.667, 19.84], [2.319, -0.87, 19.512], [5.156, 2.797, 21.988], [8.996, 8.043, 21.505], [4.842, 2.869, 19.78], [2.39, 6.329, 19.334], [1.022, 1.049, 21.7], [5.157, 6.295, 21.989], [4.759, 1.086, 17.93], [6.113, 6.391, 18.206], [7.622, 2.788, 19.53], [2.05, 3.159, 13.438], [8.266, 4.47, 15.514], [0.68, 7.542, 14.447], [2.056, 4.444, 12.216], [4.463, 4.843, 17.815], [7.114, 4.631, 17.888], [6.076, 2.862, 12.561], [4.644, 4.77, 15.95], [5.612, 3.233, 16.052], [9.812, 2.566, 13.168], [8.213, 9.331, 15.602], [6.588, 5.495, 13.024], [0.902, 6.158, 17.231], [4.652, 8.028, 17.94], [3.767, 1.252, 15.322]]}, "run_times": ["melt and quench of 2 cells with the learned potential PET-MAD, 64 runs (158 atoms): 2,617 to 5,335 s each on 4 vCPUs (AMD EPYC, Intel Xeon).", "r²SCAN relaxation, 125 runs (158 atoms): 124 to 1,173 s each on 16 vCPUs (AMD EPYC, Intel Xeon).", "HSE06 single point, 4 runs (158 atoms): 615 to 832 s each on 16 vCPUs (Intel Xeon)."]}